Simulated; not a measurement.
{"formula": "La2SeS2", "space_group": "Cmc2_1", "property": "Bader charges", "method": {"name": "r²SCAN+rVV10, with Bader's analysis of the density", "program": "our DFT code", "known_error": "In our tests on over 100 crystals, our DFT code's and VASP's mean charges of an element differed by 0.01 e in the median, and by about 0.3 e at most, in perchlorates, where our DFT code's match a calculation with all the electrons."}, "notes": ["Sites are numbered by element in the order of the structure's list, and are given only where an element's atoms differ by 0.05 e or more.", "A Bader charge is not an oxidation state: in a salt it's usually smaller, and in an alloy it also counts how the atoms share the space.", "Our own script averages the atoms' charges, and gives any maximum of the density on a bond between two like atoms of a non-metal or metalloid to those atoms."], "caution": "The crystal's structure or ground state is in some doubt; see the notes after the results.", "structure": {"cell": {"a": 4.078, "b": 16.61, "c": 7.632}, "sites": [["La", "4a", 0, 0.0428, 0], ["La", "4a", 0, 0.2925, 0.1053], ["Se", "4a", 0, 0.1339, 0.3633], ["S", "4a", 0, 0.3231, 0.4889], ["S", "4a", 0, 0.4637, 0.2082]], "relaxed_in": "r²SCAN+rVV10", "starting_structure": "a calculated one from the Alexandria database"}, "values": {"mean_charges_e": {"La": 1.86, "Se": -1.16, "S": -1.28}, "charges_of_unlike_sites_e": {"La1": 1.89, "La2": 1.83}, "mean_basin_volumes_Å3": {"La": 21.5, "Se": 31.1, "S": 27.5}}, "ground_state": {"method": "r²SCAN+rVV10", "program": "our DFT code", "energy_above_hull_meV_per_atom": 84, "magnetic_order": "none"}, "notes_on_the_results": {"notes": ["The remaining notes are on the crystal's structure and ground state.", "The crystal lies 84 meV per atom above another structure of this formula, one from our own calculations in space group Pnma.", "At its size, the gap in r²SCAN+rVV10 is typically 20 to 40% too narrow, by our tests, and can be under half the real one."]}, "run_times": {"this_property": ["Our DFT code, r²SCAN+rVV10 single point with Bader charges (10 atoms, 160 k-points): 50 s on 4 vCPUs (Intel Xeon)."]}}